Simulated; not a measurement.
{"formula": "ErBiW2O9", "space_group": "Pnma", "property": "relaxed structure and ground state", "method": {"name": "PBE", "program": "our DFT code", "in_general": "The crystal is relaxed with density functional theory in our DFT code, a plane-wave PAW code, using PBE, a GGA functional, with spin. DFT starts from a learned potential's guess (PET-MAD or PET-OMat) where that lies near the starting structure, and from the starting structure too where the guess goes far. A few collinear magnetic orders are tried wherever a moment survives, and the relaxation keeps the starting symmetry unless such an order lowers it. All this is at 0 K, for perfectly ordered crystals, without zero-point energy, spin–orbit coupling, a Hubbard U or long-range dispersion forces.", "caveats": ["Holding 4f in the core can leave false steps in formation energy against La and Lu, which keep it in the valence. We haven't measured them in PBE. A frozen 4f shell overstates the lanthanides' contraction. In our r²SCAN tests against measured cells, insulators' volumes were typically 2% too large with Pr or Nd and 1 to 2% too small with Dy to Tm, against 0.5% too large with Y, La or Lu.", "Spin–orbit coupling, which is left out, may narrow this gap. In our tests on 266 insulators with bismuth, pooled over methods from PBE and r²SCAN to hybrids and G₀W₀, it took 0.45 eV off the gap in the median, and up to 1.7.", "Our PAW files hold the 4f electrons of Er in the core, as those of a trivalent ion, so its 4f moments and levels are left out unless a method treats that shell by name."]}, "notes": ["Er is calculated as trivalent, with its 4f electrons held in the core, so their moment and levels are left out. Its PAW file is pslibrary's, regenerated by Quantum ESPRESSO 7.5's atomic code with an added f projector that was set by agreement with VASP.", "Holding 4f in the core can leave false steps in formation energy against La and Lu, which keep it in the valence. We haven't measured them in PBE. A frozen 4f shell overstates the lanthanides' contraction. In our r²SCAN tests against measured cells, insulators' volumes were typically 2% too large with Pr or Nd and 1 to 2% too small with Dy to Tm, against 0.5% too large with Y, La or Lu."], "structure": {"cell": {"a": 32.335, "b": 5.693, "c": 3.961}, "sites": [["Er", "4c", 0.1682, 0.25, 0.238], ["Bi", "4c", 0.0265, 0.25, 0.7794], ["W", "4c", 0.2933, 0.25, 0.2973], ["W", "4c", 0.419, 0.25, 0.7892], ["O", "4c", 0.2387, 0.25, 0.2313], ["O", "4c", 0.297, 0.25, 0.7492], ["O", "4c", 0.425, 0.25, 0.2441], ["O", "8d", 0.0301, 0.5212, 0.2387], ["O", "8d", 0.1149, 0.5025, 0.238], ["O", "8d", 0.1795, 0.028, 0.7334]], "relaxed_in": "PBE", "starting_structure": "a calculated one from the Materials Project", "before_relaxation": {"space_group": "Pnma", "cell": {"a": 32.713, "b": 5.749, "c": 3.916}, "sites": [["Er", "4c", 0.1672, 0.25, 0.2399], ["Bi", "4c", 0.0267, 0.25, 0.7732], ["W", "4c", 0.2934, 0.25, 0.2684], ["W", "4c", 0.42, 0.25, 0.7629], ["O", "4c", 0.2382, 0.25, 0.2359], ["O", "4c", 0.2977, 0.25, 0.7479], ["O", "4c", 0.4267, 0.25, 0.2486], ["O", "8d", 0.0294, 0.5198, 0.2442], ["O", "8d", 0.1143, 0.5002, 0.2429], ["O", "8d", 0.1787, 0.0309, 0.7379]]}}, "values": {"volume_Å3_per_atom": 14.02, "density_g_per_cm3": 8.09, "formation_energy_eV_per_atom": -2.328, "band_gap_eV": 2.86, "least_direct_gap_eV": 3.12, "magnetic_order_without_4f_moments": "none"}, "notes_on_the_results": {"notes": ["Relaxed ErBiW₂O₉: space group Pnma, 52 atoms in the primitive cell, 14.02 Å³ per atom, 8.09 g/cm³", "Neighbours: Er has 7 O at 2.24 to 2.39 Å [2 more O at 3.06 Å]. Bi has 6 O (2 at 2.25, 2 at 2.39 and 2 at 2.64 Å). W1 has 5 O (4 at 1.78 to 1.83 and 1 at 2.17 Å) [WO₅ trigonal bipyramid]. W2 has 6 O (3 at 1.80 to 1.81 and 3 at 2.11 to 2.17 Å) [WO₆ octahedron, uneven bonds, angles 76 to 103°]. O1 and O5 have 1 W at 1.78 to 1.80 Å and 1 Er at 2.24 to 2.28 Å. O2 and O3 have 2 W (1 at 1.79 to 1.81 and 1 at 2.17 Å) (169 to 173° apart). O4 has 1 W at 2.11 Å and 3 Bi (1 at 2.25, 1 at 2.39 and 1 at 2.64 Å). O6 has 1 W at 1.83 Å and 2 Er at 2.36 and 2.39 Å. The shortest Bi–W distance is 3.49 Å, Er–W 3.56 Å, Bi–Bi 3.75 Å, Er–Er 3.96 Å and W–W 3.96 Å.", "Formation energy: −2.328 eV per atom, from hcp Er (space group P6_3/mmc), rhombohedral Bi (space group R-3m), bcc W (space group Im-3m) and O₂ molecules.", "Magnetism: no moments survive from a start with parallel spins. Er's 4f moment is left out, since its 4f electrons are held in the core.", "Band gap (PBE): 2.86 eV, indirect, from a point near k = (0, 0.42, 0.5) to Γ. The least direct gap is 3.12 eV, at a point near k = (0, 0, 0.44). Spin–orbit coupling, which is left out, may narrow this gap. In our tests on 266 insulators with bismuth, pooled over methods from PBE and r²SCAN to hybrids and G₀W₀, it took 0.45 eV off the gap in the median, and up to 1.7. Here k is in the reciprocal axes of the conventional cell."]}, "run_times": {"this_calculation": ["The learned potential PET-OMat, first guess at the structure, which DFT may not use (52 atoms): 13 s on 4 vCPUs (AMD EPYC).", "Our DFT code, PBE single point, 2 runs (52 atoms): 25 s (60 k-points) and 54 s (20 k-points, spin-polarised) on 16 vCPUs.", "Our DFT code, PBE relaxation (52 atoms, 20 k-points, 21 steps): 7.6 min on 16 vCPUs (Intel Xeon).", "Our DFT code, PBE single point with band energies, 4 runs (52 atoms, 20 k-points): from 45 s (bands at 7 k-points) to 92 s (bands at 42 k-points) on 16 vCPUs, summing to 4.6 min.", "Together these used 3.6 vCPU-hours."]}}